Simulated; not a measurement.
{"formula": "AgReCl4", "space_group": "P-1", "property": "orbital make-up of the electronic states", "method": {"name": "r²SCAN+rVV10, with Löwdin's projections of the states", "program": "our DFT code", "known_error": "In our tests on 61 crystals, our DFT code and VASP agreed within 0.05 eV on a centre and 1 point on a share nine times in ten, but another choice of orbitals often changes a share by 10 to 60% of itself, and typically moves a centre by 0.1 eV, or by 0.3 for an early metal's d and 0.7 for a metal's p."}, "notes": ["Our DFT code projects the states on free atoms' orbitals, made orthogonal by Löwdin's method, and our own script averages over energy, so counts and shares are approximate.", "A shell's centre is the mean energy of the middle 80% of its filled states, over all its element's atoms, and its marks are the means around their 10% and 90% points. Its count includes its share of the bonds, so a formally empty shell has one too.", "Energies are from the valence-band top, and states are counted down to −12 eV, or −17 for Cl 3p. A shell may have gaps between its marks, so its centre is a mean and needn't be a level. Weight in a distant band can pull a mark far out, and the centre too.", "The shares of the highest filled and the lowest empty state are means over any states that are degenerate with them. Those within 0.3 eV can differ, since a flatter band nearby can outweigh that state.", "The rest of the states lies in shells that aren't named, such as most elements' outer s, or in no orbital, as between the atoms. Most metals' empty p shells aren't projected on, so their neighbours' counts and shares take in part of that weight.", "These states are calculated without spin–orbit coupling, which would split Re 5d.", "The remaining notes are on the crystal's structure and ground state.", "Without a U, the gap in r²SCAN+rVV10 of a compound with moments on an open d shell can be several times too narrow.", "The magnetic orders were compared without spin–orbit coupling, which is strong on Re, and can change which is lowest.", "r²SCAN+rVV10 can choose the wrong magnetic order, or give one to a crystal that really has none."], "caution": "The crystal's structure or ground state is in some doubt; see the notes after the results.", "structure": {"cell": {"a": 6.961, "b": 7.783, "c": 6.545, "alpha": 65, "beta": 76.05, "gamma": 61.81}, "sites": [["Ag", "2i", 0.218, 0.0246, 0.6325], ["Re", "2i", 0.3365, 0.5113, 0.4914], ["Cl", "2i", 0.2005, 0.8072, 0.174], ["Cl", "2i", 0.1034, 0.7197, 0.7011], ["Cl", "2i", 0.4022, 0.3126, 0.2763], ["Cl", "2i", 0.314, 0.2297, 0.8034]], "relaxed_in": "r²SCAN+rVV10", "starting_structure": "a calculated one from the Alexandria database"}, "values": {"filled_shells": {"Ag 4d": {"electrons_per_atom": 9.9, "centre_eV": -2.2, "lower_mark_eV": -3.8, "upper_mark_eV": -1.0}, "Re 5d": {"electrons_per_atom": 5.2, "centre_eV": -3.39, "lower_mark_eV": -5.3, "upper_mark_eV": -0.5}, "Cl 3p": {"electrons_per_atom": 5.4, "centre_eV": -3.34, "lower_mark_eV": -5.3, "upper_mark_eV": -1.1}}, "shares_within_0.3_eV_of_the_valence_band_top_percent": {"Re 5d": 50, "Cl 3p": 38, "Ag 4d": 8, "the rest": 4}, "shares_within_0.3_eV_of_the_conduction_band_bottom_percent": {"Re 5d": 72, "Cl 3p": 21, "Ag 4d": 1, "the rest": 5}, "shares_of_the_highest_filled_state_percent": {"Re 5d": 47, "Cl 3p": 41, "Ag 4d": 10, "the rest": 2}, "shares_of_the_lowest_empty_state_percent": {"Re 5d": 75, "Cl 3p": 19, "Ag 4d": 1, "the rest": 6}}, "ground_state": {"method": "r²SCAN+rVV10", "program": "our DFT code", "energy_above_hull_meV_per_atom": 38, "magnetic_order": "antiferromagnetic"}, "notes_on_the_results": {"notes": ["The remaining notes are on the crystal's structure and ground state.", "The crystal's relaxation moved far from the starting structure."]}, "run_times": {"this_property": ["Our DFT code, r²SCAN+rVV10 single point with density of states (12 atoms, 100 k-points, 900-point k-mesh for the density of states, spin-polarised): 5.2 min on 16 vCPUs (Intel Xeon)."]}}